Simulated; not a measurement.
{"material": "amorphous Si₁O₀.₈N₀.₈ on Si₃Ge", "family": "amorphous insulators on silicon, germanium and other cubic channels", "design": {"channel": "Si3Ge", "host": "Si", "guest": null, "share": 0.2, "nitrogen": 0.5}, "what": "one periodic stack of amorphous Si₁O₀.₈N₀.₈ and Si₃Ge(001), with two interfaces", "formula": "Ge24N50O51Si119", "method": "A stack is periodic, with two abrupt interfaces on Si₃Ge(001), and has no native oxide, interlayer, hydrogen or fixed charge. The insulator has just enough extra anions to take the electrons of the faces' cut bonds. The channel is an unstrained, ordered cell of eight atoms, and not a random alloy. The insulator was melted and quenched between the faces by the learned potential PET-MAD, with every mass set to 25 u, under restraints that keep the channel whole, its back bonds free of anions, the anions apart and the film unpolarised. Then r²SCAN relaxed it for up to about eight steps at one k-point, with the channel's inner planes held, and lined up the two sides by the potentials at their atoms. The insulator's edges are medians over 5 cells of the glass alone, which PET-MAD quenched and r²SCAN relaxed. They are from PBE0 with 1/ε∞ of exact exchange, in one snapshot of PET-MAD's zero-point and 300 K vibrations. The channel's edges are HSE06's at r²SCAN's lattice, with the valence edge raised as spin–orbit coupling raises r²SCAN's. The code is our DFT code, but for the channel's lattice and spin–orbit shift and the glass's ε∞, which are VASP's.", "check_against_measurements": {"summary": "This method failed its check, against internal photoemission from one group on 12 channels and photoemission from seven groups on silicon. Between channels, a change in the insulator's conduction edge over the channel's valence edge was 0.68 eV off (root mean square), where 0.5 was allowed and predicting no change gives 0.70. A change of insulator was 0.69 eV off for electrons, against 0.64, and 0.87 for holes, against 0.92. Without silica, both were about twice as far off as predicting no change. Against internal photoemission, the conduction edges of insulators other than silica lay 0.5 eV too low on silicon, on average, and 0.5 eV too high on germanium. Barriers for holes were 0.7 eV too high on average, and Al₂O₃'s and HfO₂'s on silicon 0.9 to 2.3 eV too high. Nine of the alloy channels weren't compared, SiGe among them. The channel's gap, which the barrier for electrons subtracts, is unchecked, as are the density, the permittivity and the bonds.", "properties": {}}, "caveats": ["The potential feels no long-range field, and it sets where the ions near the interface end up, and so the interface's dipole. Melting eight pairs again in r²SCAN moved their mean barriers by up to 0.7 eV, and the standard errors leave that out.", "A stack has a gap if r²SCAN gives it over 0.3 eV at its one k-point. The others are averaged in, and the mean is unsound if they are the majority.", "By our own rule, a cell is partly crystallised if its cations' strongest Bragg peak is over half a perfect crystal's. Glassy ones have 0.15 to 0.4 of it, and some lie between.", "The hybrid's gaps of these glasses can miss those of real films by about 2 eV either way. Silica's is 9.9 eV against a measured 8.9 (Afanas'ev and Stesmans, 2000)."], "against_photoemission": "This very pair wasn't compared. In the check's SiO₂ on Si, the insulator's conduction edge over the channel's valence edge is 0.11 eV below the median of 3 series of measurements (whose values span 0.2 eV), and the barrier for holes is 1.13 eV above the median of 5 series of measurements (whose values span 0.5 eV). Nitrogen moves the valence edge, and this design may miss by another amount.", "this_stack": {"electron_barrier_ev": null, "hole_barrier_ev": null, "r2scan_gap_at_one_k_point_ev": 0.092}, "mean_of_all_stacks": {"electron_barrier_ev": null, "hole_barrier_ev": null, "percent_with_a_gap": 20.0}, "partly_crystallised": false, "strongest_bragg_peak_of_the_cations": 0.198, "mean_atom_of_the_channel_faces": {"bonds_to_insulator_anions": 2.0, "bonds_to_insulator_cations": 0.062, "bonds_along_the_face": 0.0, "share_with_under_four_bonds": 0.0}, "largest_force_left_ev_angstrom": 0.093, "quench_ps": 13.8, "structure_from_learned_potential": {"lattice_angstrom": [[10.99, 0.0, 0.0], [0.0, 10.99, 0.0], [0.0, 0.0, 32.59]], "sites_fractional": [["Si", 0.037, 0.0277, 0.4157], ["Si", 0.2399, 0.2396, 0.4237], ["Si", 0.0058, 0.5387, 0.4291], ["Si", 0.2192, 0.7376, 0.4215], ["Si", 0.5427, 0.0238, 0.4259], ["Si", 0.7742, 0.2058, 0.4233], ["Si", 0.5551, 0.522, 0.4267], ["Si", 0.7286, 0.7335, 0.4195], ["Ge", 0.1182, 0.3841, 0.3862], ["Si", 0.3945, 0.1372, 0.3845], ["Ge", 0.1265, 0.8728, 0.3759], ["Si", 0.387, 0.628, 0.3859], ["Ge", 0.6434, 0.3615, 0.3867], ["Si", 0.8962, 0.1264, 0.3721], ["Ge", 0.6099, 0.8678, 0.3789], ["Si", 0.8814, 0.6371, 0.3801], ["Si", 0.0095, 0.2626, 0.3356], ["Ge", 0.2633, 0.0074, 0.3391], ["Si", 0.9995, 0.7522, 0.3351], ["Ge", 0.2558, 0.5023, 0.3413], ["Si", 0.5083, 0.2559, 0.339], ["Ge", 0.7513, 0.9965, 0.3373], ["Si", 0.4913, 0.745, 0.3363], ["Ge", 0.7562, 0.4997, 0.3399], ["Si", 0.1236, 0.1264, 0.2951], ["Si", 0.3764, 0.3736, 0.2951], ["Si", 0.1236, 0.6264, 0.2951], ["Si", 0.3764, 0.8736, 0.2951], ["Si", 0.6236, 0.1264, 0.2951], ["Si", 0.8764, 0.3736, 0.2951], ["Si", 0.6236, 0.6264, 0.2951], ["Si", 0.8764, 0.8736, 0.2951], ["Si", 0.9986, 0.0014, 0.2538], ["Si", 0.2514, 0.2486, 0.2538], ["Si", 0.9986, 0.5014, 0.2538], ["Si", 0.2514, 0.7486, 0.2538], ["Si", 0.4986, 0.0014, 0.2538], ["Si", 0.7514, 0.2486, 0.2538], ["Si", 0.4986, 0.5014, 0.2538], ["Si", 0.7514, 0.7486, 0.2538], ["Ge", 0.1236, 0.3736, 0.2117], ["Si", 0.3764, 0.1264, 0.2117], ["Ge", 0.1236, 0.8736, 0.2117], ["Si", 0.3764, 0.6264, 0.2117], ["Ge", 0.6236, 0.3736, 0.2117], ["Si", 0.8764, 0.1264, 0.2117], ["Ge", 0.6236, 0.8736, 0.2117], ["Si", 0.8764, 0.6264, 0.2117], ["Si", 0.9986, 0.2486, 0.1686], ["Ge", 0.2514, 0.0014, 0.1686], ["Si", 0.9986, 0.7486, 0.1686], ["Ge", 0.2514, 0.5014, 0.1686], ["Si", 0.4986, 0.2486, 0.1686], ["Ge", 0.7514, 0.0014, 0.1686], ["Si", 0.4986, 0.7486, 0.1686], ["Ge", 0.7514, 0.5014, 0.1686], ["Si", 0.1236, 0.1264, 0.1265], ["Si", 0.3764, 0.3736, 0.1265], ["Si", 0.1236, 0.6264, 0.1265], ["Si", 0.3764, 0.8736, 0.1265], ["Si", 0.6236, 0.1264, 0.1265], ["Si", 0.8764, 0.3736, 0.1265], ["Si", 0.6236, 0.6264, 0.1265], ["Si", 0.8764, 0.8736, 0.1265], ["Si", 0.997, 0.0029, 0.0841], ["Si", 0.2472, 0.2548, 0.0823], ["Si", 0.998, 0.5038, 0.0826], ["Si", 0.2478, 0.7461, 0.0854], ["Si", 0.4988, 0.0048, 0.0888], ["Si", 0.7571, 0.2445, 0.0868], ["Si", 0.4983, 0.4999, 0.0825], ["Si", 0.7504, 0.7438, 0.0852], ["Ge", 0.108, 0.3713, 0.0365], ["Si", 0.3889, 0.1314, 0.0454], ["Ge", 0.1017, 0.8544, 0.0436], ["Si", 0.3768, 0.6361, 0.041], ["Ge", 0.6224, 0.3506, 0.0446], ["Si", 0.8807, 0.135, 0.0408], ["Ge", 0.614, 0.8707, 0.0493], ["Si", 0.8716, 0.6265, 0.0388], ["Si", 0.9633, 0.2679, 0.9872], ["Ge", 0.2561, 0.9853, 0.0181], ["Si", 0.9417, 0.7833, 0.9928], ["Ge", 0.2381, 0.5179, 0.9999], ["Si", 0.5447, 0.1968, 0.9972], ["Ge", 0.7409, 0.9982, 0.0089], ["Si", 0.4685, 0.7983, 0.0013], ["Ge", 0.7522, 0.4728, 0.0012], ["Si", 0.4337, 0.9986, 0.5182], ["O", 0.1613, 0.3916, 0.8639], ["Si", 0.4119, 0.3201, 0.7314], ["Si", 0.1849, 0.0372, 0.8627], ["O", 0.4952, 0.1601, 0.801], ["Si", 0.0124, 0.4287, 0.865], ["O", 0.7917, 0.3901, 0.6089], ["N", 0.4719, 0.6714, 0.6774], ["N", 0.7994, 0.0294, 0.5114], ["Si", 0.0637, 0.5574, 0.6993], ["O", 0.5483, 0.7925, 0.9595], ["Si", 0.694, 0.3163, 0.706], ["Si", 0.5553, 0.8135, 0.9105], ["O", 0.1516, 0.5985, 0.9629], ["Si", 0.3512, 0.1471, 0.8962], ["N", 0.8961, 0.0754, 0.715], ["O", 0.7595, 0.98, 0.5869], ["N", 0.6729, 0.058, 0.7513], ["N", 0.1921, 0.6701, 0.6927], ["N", 0.131, 0.5371, 0.5874], ["O", 0.3382, 0.6737, 0.5888], ["O", 0.926, 0.6174, 0.7053], ["O", 0.4862, 0.4692, 0.4682], ["Si", 0.6544, 0.4207, 0.6235], ["N", 0.3929, 0.8549, 0.5337], ["Si", 0.3361, 0.6066, 0.6944], ["O", 0.554, 0.325, 0.6039], ["N", 0.5216, 0.6325, 0.5375], ["Si", 0.9594, 0.0558, 0.8136], ["N", 0.9417, 0.0, 0.4559], ["Si", 0.0858, 0.4316, 0.6157], ["N", 0.7747, 0.6496, 0.5328], ["Si", 0.0423, 0.5333, 0.7868], ["O", 0.5474, 0.7143, 0.7567], ["N", 0.2271, 0.8967, 0.8392], ["Si", 0.1294, 0.1218, 0.9485], ["Si", 0.2407, 0.4482, 0.7639], ["N", 0.0944, 0.4722, 0.7412], ["Si", 0.4239, 0.3778, 0.9352], ["O", 0.0446, 0.9645, 0.7858], ["Si", 0.344, 0.1722, 0.7995], ["N", 0.929, 0.3237, 0.5427], ["N", 0.5921, 0.6713, 0.8923], ["O", 0.041, 0.0654, 0.8555], ["O", 0.4842, 0.0939, 0.906], ["Si", 0.5511, 0.2338, 0.5617], ["Si", 0.2377, 0.5979, 0.5592], ["N", 0.1538, 0.0905, 0.9961], ["Si", 0.7432, 0.8937, 0.8539], ["Si", 0.7461, 0.069, 0.7034], ["Si", 0.8505, 0.7224, 0.8008], ["N", 0.8124, 0.8168, 0.7569], ["Si", 0.3142, 0.3445, 0.5193], ["N", 0.6629, 0.9273, 0.8985], ["O", 0.5055, 0.6085, 0.8217], ["N", 0.571, 0.3049, 0.7402], ["Si", 0.6339, 0.5363, 0.9177], ["O", 0.5207, 0.294, 0.9601], ["O", 0.3451, 0.2048, 0.7058], ["O", 0.4179, 0.8421, 0.8914], ["N", 0.9505, 0.198, 0.7901], ["O", 0.9808, 0.6687, 0.787], ["N", 0.0863, 0.1873, 0.7099], ["O", 0.062, 0.2907, 0.6053], ["Si", 0.2943, 0.7788, 0.5006], ["Si", 0.4349, 0.5642, 0.5021], ["Si", 0.1999, 0.5375, 0.8567], ["N", 0.8705, 0.2391, 0.4661], ["Si", 0.4518, 0.7462, 0.5663], ["Si", 0.0263, 0.0507, 0.6856], ["N", 0.6267, 0.0775, 0.9747], ["O", 0.0519, 0.4608, 0.6621], ["N", 0.3166, 0.6339, 0.8707], ["O", 0.2033, 0.8204, 0.7551], ["Si", 0.5826, 0.7067, 0.7108], ["O", 0.1941, 0.7082, 0.5282], ["O", 0.3772, 0.6772, 0.4763], ["O", 0.9758, 0.0015, 0.6408], ["O", 0.8443, 0.3561, 0.9666], ["Si", 0.8678, 0.3687, 0.4946], ["N", 0.2245, 0.0607, 0.9127], ["Si", 0.836, 0.0315, 0.6251], ["N", 0.0615, 0.5774, 0.8823], ["N", 0.9082, 0.3134, 0.8719], ["O", 0.6556, 0.4221, 0.6741], ["O", 0.7248, 0.2709, 0.8056], ["O", 0.3564, 0.8859, 0.9888], ["Si", 0.2259, 0.1149, 0.7203], ["Si", 0.8634, 0.7535, 0.7107], ["Si", 0.824, 0.2777, 0.5795], ["N", 0.7068, 0.7295, 0.6832], ["N", 0.3155, 0.4967, 0.5267], ["N", 0.2635, 0.2733, 0.4756], ["N", 0.2663, 0.0647, 0.7694], ["N", 0.6743, 0.6098, 0.4472], ["N", 0.0624, 0.1374, 0.5201], ["Si", 0.6201, 0.1991, 0.7779], ["N", 0.0211, 0.2227, 0.9426], ["N", 0.643, 0.5682, 0.6106], ["Si", 0.1943, 0.1342, 0.4894], ["Si", 0.7696, 0.568, 0.4901], ["N", 0.7037, 0.2174, 0.555], ["Si", 0.6303, 0.0794, 0.9197], ["N", 0.7196, 0.1888, 0.9048], ["Si", 0.9273, 0.1109, 0.4931], ["N", 0.8127, 0.0013, 0.8215], ["Si", 0.7989, 0.3108, 0.9096], ["O", 0.7306, 0.4239, 0.5018], ["O", 0.7485, 0.9792, 0.6635], ["O", 0.174, 0.7837, 0.9098], ["Si", 0.2844, 0.7919, 0.8765], ["Si", 0.4679, 0.5928, 0.8703], ["O", 0.8613, 0.1726, 0.6127], ["Si", 0.7296, 0.9385, 0.7806], ["O", 0.3331, 0.2826, 0.9138], ["O", 0.6901, 0.1893, 0.6812], ["N", 0.4989, 0.4674, 0.9004], ["O", 0.8345, 0.3147, 0.7265], ["N", 0.1936, 0.5418, 0.8036], ["O", 0.7361, 0.6259, 0.8001], ["O", 0.7447, 0.4515, 0.9025], ["O", 0.848, 0.7827, 0.8472], ["O", 0.9937, 0.8261, 0.7005], ["O", 0.3508, 0.4569, 0.9675], ["Si", 0.1444, 0.8277, 0.7087], ["Si", 0.1917, 0.9319, 0.7884], ["O", 0.2116, 0.2948, 0.5513], ["N", 0.5791, 0.7786, 0.5953], ["Si", 0.6558, 0.6484, 0.5626], ["O", 0.7626, 0.8288, 0.4569], ["O", 0.4477, 0.2929, 0.5331], ["N", 0.9514, 0.4429, 0.8146], ["O", 0.4863, 0.9877, 0.4709], ["O", 0.2994, 0.0617, 0.5143], ["O", 0.9698, 0.7316, 0.9466], ["O", 0.236, 0.8393, 0.4599], ["N", 0.9163, 0.5042, 0.4713], ["N", 0.1684, 0.979, 0.6944], ["N", 0.3482, 0.4748, 0.7215], ["Si", 0.0883, 0.669, 0.925], ["Si", 0.6991, 0.0609, 0.5493], ["Si", 0.0687, 0.26, 0.554], ["N", 0.3226, 0.3167, 0.776], ["Si", 0.9471, 0.2091, 0.737], ["Si", 0.6047, 0.6928, 0.6373], ["O", 0.6546, 0.5537, 0.9666], ["N", 0.295, 0.1414, 0.8469], ["O", 0.1211, 0.6337, 0.4376], ["N", 0.6912, 0.0733, 0.4367], ["Si", 0.6071, 0.7001, 0.8033], ["N", 0.6375, 0.8513, 0.8148], ["Si", 0.8697, 0.3058, 0.819], ["N", 0.1536, 0.1099, 0.4389], ["O", 0.8433, 0.8903, 0.9841], ["N", 0.5384, 0.0718, 0.5495], ["Si", 0.7885, 0.9704, 0.463]]}, "structure_after_r2scan": {"lattice_angstrom": [[10.99, 0.0, 0.0], [0.0, 10.99, 0.0], [0.0, 0.0, 32.59]], "sites_fractional": [["Si", 0.0341, 0.0252, 0.4147], ["Si", 0.2371, 0.2371, 0.423], ["Si", 0.0037, 0.5371, 0.4281], ["Si", 0.2185, 0.7327, 0.4206], ["Si", 0.5391, 0.0215, 0.4253], ["Si", 0.7702, 0.2046, 0.4228], ["Si", 0.5515, 0.5192, 0.4264], ["Si", 0.7257, 0.732, 0.419], ["Ge", 0.115, 0.3816, 0.3861], ["Si", 0.3932, 0.1371, 0.3843], ["Ge", 0.1254, 0.8704, 0.3759], ["Si", 0.3865, 0.627, 0.3857], ["Ge", 0.6407, 0.3601, 0.3866], ["Si", 0.8945, 0.1266, 0.3721], ["Ge", 0.6071, 0.8661, 0.3785], ["Si", 0.8798, 0.6379, 0.3801], ["Si", 0.0078, 0.2608, 0.3352], ["Ge", 0.262, 0.0071, 0.339], ["Si", 0.9985, 0.7509, 0.3347], ["Ge", 0.254, 0.5018, 0.341], ["Si", 0.5071, 0.2546, 0.3384], ["Ge", 0.7505, 0.9958, 0.3374], ["Si", 0.4898, 0.7434, 0.3358], ["Ge", 0.7551, 0.4997, 0.3398], ["Si", 0.1236, 0.1264, 0.2951], ["Si", 0.3764, 0.3736, 0.2951], ["Si", 0.1236, 0.6264, 0.2951], ["Si", 0.3764, 0.8736, 0.2951], ["Si", 0.6236, 0.1264, 0.2951], ["Si", 0.8764, 0.3736, 0.2951], ["Si", 0.6236, 0.6264, 0.2951], ["Si", 0.8764, 0.8736, 0.2951], ["Si", 0.9986, 0.0014, 0.2538], ["Si", 0.2514, 0.2486, 0.2538], ["Si", 0.9986, 0.5014, 0.2538], ["Si", 0.2514, 0.7486, 0.2538], ["Si", 0.4986, 0.0014, 0.2538], ["Si", 0.7514, 0.2486, 0.2538], ["Si", 0.4986, 0.5014, 0.2538], ["Si", 0.7514, 0.7486, 0.2538], ["Ge", 0.1236, 0.3736, 0.2117], ["Si", 0.3764, 0.1264, 0.2117], ["Ge", 0.1236, 0.8736, 0.2117], ["Si", 0.3764, 0.6264, 0.2117], ["Ge", 0.6236, 0.3736, 0.2117], ["Si", 0.8764, 0.1264, 0.2117], ["Ge", 0.6236, 0.8736, 0.2117], ["Si", 0.8764, 0.6264, 0.2117], ["Si", 0.9986, 0.2486, 0.1686], ["Ge", 0.2514, 0.0014, 0.1686], ["Si", 0.9986, 0.7486, 0.1686], ["Ge", 0.2514, 0.5014, 0.1686], ["Si", 0.4986, 0.2486, 0.1686], ["Ge", 0.7514, 0.0014, 0.1686], ["Si", 0.4986, 0.7486, 0.1686], ["Ge", 0.7514, 0.5014, 0.1686], ["Si", 0.1236, 0.1264, 0.1265], ["Si", 0.3764, 0.3736, 0.1265], ["Si", 0.1236, 0.6264, 0.1265], ["Si", 0.3764, 0.8736, 0.1265], ["Si", 0.6236, 0.1264, 0.1265], ["Si", 0.8764, 0.3736, 0.1265], ["Si", 0.6236, 0.6264, 0.1265], ["Si", 0.8764, 0.8736, 0.1265], ["Si", 0.9967, 0.0018, 0.084], ["Si", 0.2466, 0.2547, 0.0825], ["Si", 0.9981, 0.5024, 0.0822], ["Si", 0.245, 0.7478, 0.0849], ["Si", 0.4999, 0.0035, 0.0893], ["Si", 0.7554, 0.2457, 0.087], ["Si", 0.4966, 0.5001, 0.0825], ["Si", 0.7485, 0.7437, 0.0853], ["Ge", 0.1046, 0.3666, 0.0352], ["Si", 0.3872, 0.1284, 0.0467], ["Ge", 0.1, 0.8555, 0.0419], ["Si", 0.3725, 0.6349, 0.0405], ["Ge", 0.6182, 0.3488, 0.0442], ["Si", 0.8752, 0.1317, 0.0413], ["Ge", 0.6105, 0.8673, 0.0487], ["Si", 0.8683, 0.6247, 0.0389], ["Si", 0.9546, 0.2598, 0.9875], ["Ge", 0.2535, 0.989, 0.018], ["Si", 0.9359, 0.7805, 0.9933], ["Ge", 0.2331, 0.5152, 0.0002], ["Si", 0.5375, 0.1937, 0.9978], ["Ge", 0.7365, 0.9956, 0.0092], ["Si", 0.4611, 0.7977, 0.0016], ["Ge", 0.7464, 0.4713, 0.0014], ["Si", 0.4287, 0.9955, 0.5172], ["O", 0.1509, 0.3849, 0.8642], ["Si", 0.4008, 0.3134, 0.7313], ["Si", 0.1745, 0.0309, 0.863], ["O", 0.4839, 0.1528, 0.8001], ["Si", 0.0021, 0.4216, 0.8652], ["O", 0.7865, 0.3862, 0.609], ["N", 0.4667, 0.6638, 0.6766], ["N", 0.7948, 0.0273, 0.5103], ["Si", 0.0549, 0.5532, 0.6989], ["O", 0.5396, 0.786, 0.9594], ["Si", 0.6839, 0.3111, 0.706], ["Si", 0.5454, 0.8069, 0.9107], ["O", 0.1437, 0.5897, 0.9618], ["Si", 0.3415, 0.1398, 0.8968], ["N", 0.8846, 0.0703, 0.7144], ["O", 0.7535, 0.9769, 0.5856], ["N", 0.6625, 0.0508, 0.7507], ["N", 0.1816, 0.6656, 0.6922], ["N", 0.1262, 0.5332, 0.5871], ["O", 0.3336, 0.6704, 0.5884], ["O", 0.9172, 0.612, 0.7052], ["O", 0.483, 0.4664, 0.4682], ["Si", 0.6491, 0.4163, 0.6233], ["N", 0.3867, 0.8524, 0.5331], ["Si", 0.3264, 0.5968, 0.6909], ["O", 0.5492, 0.3196, 0.6039], ["N", 0.5165, 0.6315, 0.5367], ["Si", 0.9483, 0.0489, 0.8137], ["N", 0.9373, 0.9985, 0.4548], ["Si", 0.0791, 0.4279, 0.6152], ["N", 0.7697, 0.6456, 0.5327], ["Si", 0.0321, 0.5258, 0.7867], ["O", 0.5368, 0.7051, 0.7565], ["N", 0.2159, 0.8906, 0.8389], ["Si", 0.1232, 0.1213, 0.9488], ["Si", 0.2315, 0.443, 0.7638], ["N", 0.0863, 0.4687, 0.7408], ["Si", 0.4152, 0.371, 0.9353], ["O", 0.0329, 0.9585, 0.7853], ["Si", 0.3331, 0.1655, 0.7998], ["N", 0.9251, 0.3228, 0.5427], ["N", 0.5821, 0.6647, 0.8919], ["O", 0.0311, 0.0589, 0.8552], ["O", 0.4744, 0.0871, 0.9067], ["Si", 0.5468, 0.2303, 0.561], ["Si", 0.2327, 0.5947, 0.5589], ["N", 0.1683, 0.1089, 0.9953], ["Si", 0.7318, 0.8872, 0.8541], ["Si", 0.7349, 0.0634, 0.7027], ["Si", 0.8389, 0.715, 0.8011], ["N", 0.802, 0.8087, 0.757], ["Si", 0.3092, 0.3416, 0.519], ["N", 0.6521, 0.9211, 0.8983], ["O", 0.4934, 0.6014, 0.8217], ["N", 0.5602, 0.297, 0.7396], ["Si", 0.6246, 0.5293, 0.9178], ["O", 0.5126, 0.2885, 0.9601], ["O", 0.3338, 0.1981, 0.7058], ["O", 0.4079, 0.8346, 0.8911], ["N", 0.9375, 0.1904, 0.7902], ["O", 0.9691, 0.6602, 0.7877], ["N", 0.0749, 0.1802, 0.7103], ["O", 0.0582, 0.2863, 0.605], ["Si", 0.2881, 0.7754, 0.5002], ["Si", 0.4301, 0.5609, 0.5018], ["Si", 0.1891, 0.531, 0.8572], ["N", 0.8663, 0.2376, 0.4659], ["Si", 0.4462, 0.744, 0.5657], ["Si", 0.0151, 0.0439, 0.6856], ["N", 0.6198, 0.0742, 0.9751], ["O", 0.0441, 0.4575, 0.6615], ["N", 0.3063, 0.6272, 0.8707], ["O", 0.1916, 0.8147, 0.7549], ["Si", 0.5757, 0.6976, 0.711], ["O", 0.1883, 0.7049, 0.5281], ["O", 0.3711, 0.6734, 0.4764], ["O", 0.966, 0.9963, 0.6407], ["O", 0.8357, 0.3494, 0.9657], ["Si", 0.8648, 0.3671, 0.4941], ["N", 0.2137, 0.0543, 0.9127], ["Si", 0.8273, 0.0278, 0.6244], ["N", 0.0506, 0.5712, 0.8822], ["N", 0.8969, 0.3086, 0.8724], ["O", 0.6482, 0.4177, 0.6741], ["O", 0.7131, 0.2639, 0.8053], ["O", 0.353, 0.8886, 0.988], ["Si", 0.2141, 0.1089, 0.7205], ["Si", 0.8525, 0.7471, 0.7106], ["Si", 0.8195, 0.2751, 0.5791], ["N", 0.6993, 0.7236, 0.6832], ["N", 0.311, 0.4935, 0.5267], ["N", 0.2586, 0.2717, 0.4752], ["N", 0.2544, 0.0589, 0.7694], ["N", 0.6708, 0.6079, 0.4466], ["N", 0.0574, 0.136, 0.5193], ["Si", 0.6091, 0.1914, 0.7774], ["N", 0.0032, 0.2077, 0.9422], ["N", 0.6359, 0.5632, 0.6103], ["Si", 0.1896, 0.1323, 0.4887], ["Si", 0.7661, 0.5655, 0.4895], ["N", 0.6992, 0.215, 0.5545], ["Si", 0.6211, 0.0746, 0.9205], ["N", 0.7102, 0.1825, 0.9043], ["Si", 0.9228, 0.1089, 0.492], ["N", 0.8023, 0.9935, 0.8213], ["Si", 0.7911, 0.3035, 0.9116], ["O", 0.7274, 0.4216, 0.5014], ["O", 0.738, 0.9756, 0.6624], ["O", 0.1636, 0.7771, 0.9093], ["Si", 0.2742, 0.7854, 0.8764], ["Si", 0.4579, 0.5859, 0.8707], ["O", 0.8552, 0.1687, 0.6121], ["Si", 0.719, 0.9311, 0.7804], ["O", 0.3236, 0.2756, 0.914], ["O", 0.6802, 0.1846, 0.6808], ["N", 0.4891, 0.4605, 0.9002], ["O", 0.8241, 0.3084, 0.7265], ["N", 0.1828, 0.5327, 0.804], ["O", 0.7243, 0.6187, 0.8002], ["O", 0.734, 0.4432, 0.9025], ["O", 0.8357, 0.775, 0.8474], ["O", 0.9823, 0.8212, 0.7002], ["O", 0.3441, 0.4533, 0.9669], ["Si", 0.1332, 0.8214, 0.7085], ["Si", 0.1797, 0.9257, 0.7883], ["O", 0.207, 0.2913, 0.5511], ["N", 0.5727, 0.7745, 0.5952], ["Si", 0.6501, 0.6436, 0.5621], ["O", 0.7579, 0.8267, 0.4567], ["O", 0.4428, 0.2904, 0.5332], ["N", 0.9425, 0.4335, 0.8143], ["O", 0.4828, 0.9833, 0.4704], ["O", 0.2948, 0.0597, 0.5136], ["O", 0.9616, 0.7264, 0.947], ["O", 0.2307, 0.8353, 0.4593], ["N", 0.9129, 0.5022, 0.4705], ["N", 0.157, 0.9733, 0.6944], ["N", 0.3383, 0.468, 0.721], ["Si", 0.0784, 0.6626, 0.9252], ["Si", 0.6947, 0.0586, 0.548], ["Si", 0.0641, 0.257, 0.5535], ["N", 0.3125, 0.3106, 0.776], ["Si", 0.9359, 0.2023, 0.7372], ["Si", 0.5943, 0.6868, 0.6369], ["O", 0.6464, 0.5485, 0.9663], ["N", 0.2867, 0.1333, 0.8472], ["O", 0.1214, 0.6284, 0.4372], ["N", 0.6871, 0.0717, 0.4359], ["Si", 0.5953, 0.6928, 0.8036], ["N", 0.6277, 0.8436, 0.8145], ["Si", 0.8581, 0.2988, 0.8197], ["N", 0.1499, 0.1086, 0.4382], ["O", 0.8403, 0.8894, 0.9837], ["N", 0.5338, 0.0695, 0.5483], ["Si", 0.7851, 0.9682, 0.4619]]}, "definitions": "The barrier for holes is the channel's valence edge less the insulator's, and that for electrons is the insulator's conduction edge less the channel's. By our own rule, the glass's valence edge passes over one filled level for every 20 anions, which in oxides usually puts it 0.2 to 0.7 eV under the highest, and with nitrogen can put it further. Its conduction edge passes over up to as many empty levels that are spread over fewer than ten atoms.", "notes_on_the_results": {"why_null": "Most of this design's stacks have no gap, so charge can cross their interfaces and pin the line-up. The mean barriers are left null, as are those of each stack with no gap."}, "run_times": ["r²SCAN and HSE06 on the channel's crystal in our DFT code (8 atoms): 120 s on 16 vCPUs (Intel Xeon).", "melt, quench and vibrations of the glass with PET-MAD, 6 runs (125 atoms): 1,807 to 3,124 s each on 4 vCPUs (AMD EPYC).", "r²SCAN relaxation of the glass in our DFT code, 5 runs (125 atoms): 89 to 434 s each on 16 vCPUs (AMD EPYC).", "levels of the glass in our DFT code, once with HSE06 and twice with dielectric-dependent PBE0, 5 runs (125 atoms): 281 to 481 s each on 16 vCPUs (AMD EPYC, Intel Xeon).", "r²SCAN relaxation of the glass in our DFT code, with no result: 279 s on 16 vCPUs (AMD EPYC).", "melt and quench of the insulator on the channel with PET-MAD, 10 runs (244 atoms): 1,077 to 2,234 s each on 16 vCPUs (AMD EPYC).", "r²SCAN relaxation of the stack in our DFT code, 10 runs (244 atoms): 136 to 383 s each on 16 vCPUs (Intel Xeon)."]}